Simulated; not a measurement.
{"formula": "CsAcPtO3", "space_group": "C2/m", "property": "refractive index and optical absorption", "method": {"name": "r²SCAN by independent particles, moved to HSE06's gap, without excitons, local fields, phonons or spin–orbit coupling", "program": "dft", "known_error": "In our tests on 54 crystals with direct gaps over 1.2 eV, it missed the refractive index measured below the gap by 3% on average, while Abbe numbers were about a quarter too high, and absorption near the edge was often only half the measured."}, "notes": ["If p, d or f levels of Pt form a band edge, spin–orbit coupling mixes them, which can brighten a weak or forbidden transition, though not one that parity forbids, and can shrink the spread between polarisations.", "The onsets share the error of HSE06's gap. We have no test on such crystals, and in our tests on nine compounds of Pd, Pt or Ir without moments, none an oxide, fluoride or chloride, HSE06 missed the measured gap by 0.3 eV on average, either way.", "Coordinates of k are in the reciprocal axes of the conventional cell."], "caution": "Some of these results are doubtful; see the notes after them.", "values": {"refractive_index_at_long_wavelengths": 2.18, "electronic_permittivity": 4.75, "refractive_index_at_589_nm": 2.28, "refractive_index_at_589_nm_by_polarisation": {"at 3° from c": 2.14, "nearly perpendicular to the bc plane": 2.27, "along b": 2.43}, "birefringence_at_long_wavelengths": 0.211, "birefringence_at_589_nm": 0.292, "abbe_number": null, "onset_of_direct_absorption_at_1_per_μm_eV": 3.26, "onset_above_band_gap_eV": 1.24, "onset_of_direct_absorption_at_10_per_μm_eV": 3.49, "direct_absorption_at_589_nm_per_μm": 0, "efficiency_of_an_ideal_solar_cell_0.5_μm_thick_by_direct_absorption_percent": 3.1}, "structure": {"cell": {"a": 13.985, "b": 4.046, "c": 8.402, "beta": 105.46}, "sites": [["Cs", "4i", 0.1384, 0, 0.0609], ["Pt", "4i", 0.49, 0, 0.7076], ["Ac", "4i", 0.1499, 0, 0.5804], ["O", "4i", 0.0084, 0, 0.3232], ["O", "4i", 0.3353, 0, 0.6244], ["O", "4i", 0.3574, 0, 0.2327]], "relaxed_in": "r²SCAN", "starting_structure": "a calculated one from the Alexandria database"}, "ground_state": {"method": "r²SCAN", "program": "dft", "energy_above_hull_meV_per_atom": 30, "magnetic_order": "none"}, "notes_on_the_results": {"notes": ["Every transition is moved up by 1.01 eV, which makes the least direct gap 2.45 eV, as in HSE06. The band gap in HSE06 is 2.02 eV, and without phonons nothing is absorbed between the two.", "The transition across r²SCAN's least direct gap, at the zone-boundary point k = (1, 0, −0.5), is forbidden or nearly so: its Kane energy 2|p|²/m is under 0.01 eV. The first transition at that point whose mean Kane energy is 1 eV or more lies 1.03 eV higher.", "Direct absorption that is under 1 per μm, but can still matter in a thick piece, begins at the least direct gap of 2.45 eV.", "Some polarisation reaches 1 per μm at 3.17 eV, and at 3.46 eV all of them do, a spread of 0.30 eV. The first polarisation lies along b and the last at 5° from c, 90° apart. In between, the strongest absorption falls back to 1.4 per μm, at 3.24 eV.", "Up to 9 eV, the mean ε₂, smoothed by 0.1 eV, has peaks of 3.6 at 3.8 eV, 3.1 at 4.9 eV and 6.8 at 7.3 eV.", "The mean index rises by 0.0976 from 656 to 486 nm, for an Abbe number of 13.1, which doesn't count, since the crystal absorbs at or near those wavelengths.", "Sunlight (AM1.5G) offers 14.1 mA/cm² above the band gap of 2.02 eV, of which a film 500 nm thick on a mirror, with no reflection at its front, absorbs 2.0 by direct transitions. With only the radiative loss of a perfect absorber with that gap, a film's efficiency would be 3.1%. With so indirect a gap a real film also absorbs with a phonon's help, as silicon does, and could be far more efficient.", "Spin–orbit coupling, which is left out, narrows the least direct gap by 0.08 eV, and may move the onsets by as much.", "The remaining notes are on the crystal's structure and ground state.", "In our tests on compounds of Rh, Ir, Pd, Pt or Au with oxygen or a halogen, so narrow a gap in r²SCAN was typically 45 to 65% narrower than HSE06's, which may itself be too wide."]}, "run_times": {"this_property": ["HSE06 single point with band energies (12 atoms, 80 k-points, bands at 5 k-points): 69 s on 32 vCPUs (Intel Xeon).", "r²SCAN single point with independent-particle optics, 2 runs (12 atoms, 144 k-points): 80 s (1 k-point for the optics, 52 empty bands) and 31 min (79 empty bands, k·p interpolation between the k-points) on 4 vCPUs (Intel Xeon).", "Together these used 2.8 vCPU-hours."]}}